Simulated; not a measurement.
{"formula": "KNa2NpO5", "space_group": "Immm", "property": "effective masses", "method": {"name": "r²SCAN without spin–orbit coupling or phonons, as the bare bands' conductivity masses, averaged over each edge's carriers at 300 K", "program": "The DFT code and BoltzTraP2 26.3.1"}, "notes": ["A carrier's mass is the harmonic mean over directions.", "The distance to the next band is the least at one k-point, among the states within 0.1 eV of the edge.", "A density-of-states mass gives the effective density of states at 300 K, and can lie under the conductivity mass where a band isn't parabolic.", "Values are capped at 50 mₑ. A heavier mass is only rough, and the interpolation's noise can make it far too light.", "In reality an actinide's 5f bands are much changed by spin–orbit coupling and by correlation, which are left out, so the figures for any edge that is made of them are only a rough guide.", "Coordinates of k are in the reciprocal axes of the conventional cell.", "The remaining notes are on the crystal's structure and ground state.", "Where empty 5f levels set the gap, that in r²SCAN can be far narrower than a hybrid functional's, and we haven't tested it against measurement.", "With spin–orbit coupling a gap in r²SCAN is usually too narrow, so it needn't be nearer the real one than the gap without."], "caution": "Some of these results are doubtful; see the notes after them.", "values": {"electron_mass_mₑ": "over 50", "electron_masses_by_direction_mₑ": {"along a": "over 50", "along b": "over 50", "along c": "over 50"}, "electron_density_of_states_mass_mₑ": 37, "effective_density_of_conduction_states_at_300_K_per_cm3": 5.7e+21, "conduction_bottom_at": "zone-boundary point k = (0.5, 0, 0.5)", "distance_to_the_next_conduction_band_eV": 0.67, "hole_mass_mₑ": 3.9, "hole_masses_by_direction_mₑ": {"along b": 2.2, "along a": 4.4, "along c": 12}, "hole_density_of_states_mass_mₑ": 8.5, "effective_density_of_valence_states_at_300_K_per_cm3": 6.2e+20, "valence_top_at": "near k = (0, 0.56, 0)", "distance_to_the_next_valence_band_eV": 0.1}, "structure": {"cell": {"a": 4.331, "b": 5.94, "c": 10.871}, "sites": [["K", "2a", 0, 0, 0], ["Na", "4j", 0.5, 0, 0.2763], ["Np", "2c", 0.5, 0.5, 0], ["O", "2d", 0.5, 0, 0.5], ["O", "8l", 0, 0.2266, 0.3723]], "relaxed_in": "r²SCAN", "starting_structure": "a calculated one from the Alexandria database"}, "ground_state": {"method": "r²SCAN", "program": "dft", "energy_above_hull_meV_per_atom": 39, "magnetic_order": "none"}, "notes_on_the_results": {"notes": ["Electrons, whose edge lies at the zone-boundary point k = (0.5, 0, 0.5): 77 mₑ along a, 200 along b and over 100000 along c, with a harmonic mean of 170. Their density-of-states mass, with all bands and valleys, is 37.3 mₑ. At the edge's own wavevector, the next band lies 0.69 eV higher. Among the states within 0.1 eV of the edge, that vertical distance falls to about 0.67 eV.", "HSE06 puts the valence top at Γ, so the holes' masses may differ from these.", "The gap of these bands, 1.37 eV, is well under HSE06's with spin–orbit coupling, 2.66, so their edges may be other states than the real ones, or have other shapes."], "on_the_method": {"known_error": "We have no test on bands as narrow as its electrons' and holes', whose masses depend strongly on the functional, and whose real carriers often hop as small polarons."}}, "run_times": {"this_property": ["r²SCAN single point with band energies (9 atoms, 72 k-points, bands at 77 k-points): 17 s on 4 vCPUs (Intel Xeon).", "r²SCAN single point with band energies, 4 runs (9 atoms, 72 k-points): from 4 s (bands at 283 k-points) to 10 s (bands at 320 k-points) on 16 vCPUs, summing to 22 s.", "BoltzTraP2, band interpolation and Boltzmann transport (9 atoms, 5 bands, 551 irreducible k-points): 10 s on 4 vCPUs (Intel Xeon).", "Together these used 7.7 vCPU-minutes."]}}